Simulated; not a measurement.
{"formula": "W5Ge3", "space_group": "I4/mcm", "property": "relaxed structure and formation energy", "method": {"name": "r²SCAN", "program": "our DFT code", "known_error": "On alloys and other crystals with few anions or none in our tests, it missed measured formation enthalpies by 0.05 eV per atom and volumes by 1.5% on average. Its competing phases and elements may have used one too. Put on one zero, their energies agreed within 0.13 meV per atom in nine of ten, but about one magnetic run in fifty ended in another state."}, "notes": ["A learned potential took the relaxation's first steps, and DFT finished it. No distortion of lower symmetry was looked for, except any that an order of spins or orbitals brings, so the crystal may be unstable against one.", "The values with spin–orbit coupling rest on a further run, with no atom moved. All the others leave it out. In our tests on six compounds, our DFT code and VASP differed by 0.01 eV per atom on average in the coupling's effect on the formation energy.", "The hull is built from a list of measured and predicted phases of these elements, in the same method. Most of those were relaxed by a learned potential and then loosely by DFT, which in a few left the potential's cell as it was.", "In our tests the cohesive energies of 22 transition metals missed by 0.4 eV per atom on average, and a compound carries its elements' errors in proportion.", "The states at the Fermi level are averaged over about 0.1 eV.", "A label such as W1 counts that element's sites, in the structure's order.", "The formation energy is relative to bcc W and diamond Ge.", "The relaxed crystal is itself among the listed phases, one from the Materials Project."], "caution": "Some of these results are doubtful; see the notes after them.", "values": {"formation_energy_eV_per_atom": 0.225, "energy_above_hull_meV_per_atom": 225, "cohesive_energy_eV_per_atom": 6.21, "band_gap_eV": 0.0, "states_at_fermi_level_per_eV_per_atom": 0.5, "unenhanced_sommerfeld_coefficient_mJ_per_K2_per_mol_of_atoms": 1.18, "density_g_per_cm3": 15.62, "volume_Å3_per_atom": 15.11, "magnetic_order": "none", "formation_energy_with_spin_orbit_eV_per_atom": 0.251, "band_gap_with_spin_orbit_eV": 0.0, "states_at_fermi_level_with_spin_orbit_per_eV_per_atom": 0.5, "dimensions_of_bonding": 3, "is_polar": false, "nearest_neighbours_Å": {"Ge–Ge": 2.51, "W–W": 2.51, "W–Ge": 2.58}, "neighbours": {"W1": "10 W (2 at 2.51 and 8 at 3.02 Å) and 4 Ge at 2.67 Å", "W2": "6 Ge at 2.58 to 2.85 Å and 9 W at 2.70 to 3.36 Å", "Ge1": "2 Ge at 2.51 Å and 8 W at 2.69 Å", "Ge2": "10 W at 2.58 to 2.85 Å"}, "lowest_mixture_of_other_formulas": [{"formula": "W", "share_of_atoms": 0.625}, {"formula": "Ge", "share_of_atoms": 0.375}], "energy_above_that_mixture_meV_per_atom": 225}, "structure": {"cell": {"a": 9.822, "c": 5.012}, "sites": [["W", "4b", 0, 0.5, 0.25], ["W", "16k", 0.075, 0.2303, 0], ["Ge", "4a", 0, 0, 0.25], ["Ge", "8h", 0.1695, 0.6695, 0]], "relaxed_in": "r²SCAN", "before_relaxation": {"source": "a calculated one from the Materials Project", "space_group": "I4/mcm", "cell": {"a": 9.904, "c": 5.059}, "sites": [["W", "4b", 0, 0.5, 0.25], ["W", "16k", 0.0744, 0.2308, 0], ["Ge", "4a", 0, 0, 0.25], ["Ge", "8h", 0.1696, 0.6696, 0]]}}, "notes_on_the_results": {"notes": ["Learned potentials relaxed some other structures of this formula and put them higher, and DFT didn't calculate them, so one may still be lower.", "No lower state came from starting with parallel spins."]}, "run_times": {"relaxation_and_ground_state": ["Our DFT code, r²SCAN single point, 5 runs (16 atoms): from 10 s (160 k-points, light settings) to 22 s (360 k-points) on 4 vCPUs (AMD EPYC), summing to 82 s.", "Our DFT code, r²SCAN relaxation (16 atoms, 160 k-points, 6 steps): 8 s on 16 vCPUs (AMD EPYC).", "Our DFT code, r²SCAN single point with band energies (16 atoms, 180 k-points, bands at 129 k-points): 14 s on 16 vCPUs (AMD EPYC).", "Our DFT code, r²SCAN single point with density of states (16 atoms, 81 k-points, 648-point k-mesh for the density of states): 9 s on 16 vCPUs (AMD EPYC).", "Our DFT code, r²SCAN+SOC single point with density of states (16 atoms, 81 k-points, 648-point k-mesh for the density of states): 25 s on 16 vCPUs (AMD EPYC).", "Together these used 20 vCPU-minutes."]}}